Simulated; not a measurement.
{"formula": "Sr4SnS5", "space_group": "I4", "property": "Bader charges", "method": {"name": "r²SCAN+rVV10, with Bader's analysis of the density", "program": "our DFT code", "known_error": "In our tests on over 100 crystals, our DFT code's and VASP's mean charges of an element differed by 0.01 e in the median, and by about 0.3 e at most, in perchlorates, where our DFT code's match a calculation with all the electrons."}, "notes": ["Sites are numbered by element in the order of the structure's list, and are given only where an element's atoms differ by 0.05 e or more.", "A Bader charge is not an oxidation state: in a salt it's usually smaller, and in an alloy it also counts how the atoms share the space.", "Our own script averages the atoms' charges, and gives any maximum of the density on a bond between two like atoms of a non-metal or metalloid to those atoms.", "The values leave out spin–orbit coupling.", "The remaining notes are on the crystal's structure and ground state.", "The gap in r²SCAN+rVV10 is typically 20 to 30% too narrow, by our tests."], "structure": {"cell": {"a": 9.461, "c": 6.015}, "sites": [["Sr", "8c", 0.1014, 0.2993, 0], ["Sn", "2a", 0, 0, 0.4887], ["S", "2a", 0, 0, 0.0578], ["S", "8c", 0.0999, 0.3, 0.4983]], "relaxed_in": "r²SCAN+rVV10", "starting_structure": "a calculated one from the Alexandria database"}, "values": {"mean_charges_e": {"Sr": 1.52, "Sn": 1.01, "S": -1.42}, "charges_of_unlike_sites_e": {"S1": -1.32, "S2": -1.44}, "mean_basin_volumes_Å3": {"Sr": 18.8, "Sn": 24.6, "S": 33.9}}, "ground_state": {"method": "r²SCAN+rVV10", "program": "our DFT code", "energy_above_hull_meV_per_atom": 24, "magnetic_order": "none"}, "run_times": {"this_property": ["Our DFT code, r²SCAN+rVV10 single point with Bader charges (10 atoms, 160 k-points): 32 s on 4 vCPUs (AMD EPYC)."]}}